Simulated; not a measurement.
{"formula": "PdPtTeO6", "space_group": "P-31c", "property": "lattice thermal conductivity", "of": {"temperature_K": 600}, "method": {"name": "the phonons' Boltzmann equation with three-phonon, four-phonon and isotope scattering but none by spins, and wave-like tunnelling between branches, on forces from r²SCAN", "program": "The DFT code, phono3py 4.13 and FourPhonon 1.3, with our own scripts for the force constants", "known_error": "In our test of r²SCAN near 300 K on 44 crystals that are bonded in three dimensions, it lay typically 13% above single crystals' measured values and 50% above polycrystals', and one in ten was off by a factor of 2. None of those was a metal or a magnet, or held hydrogen."}, "notes": ["The crystal is taken as perfectly ordered, and any mixing of its elements on one kind of site, as in a solid solution, would usually lower the conductivity, and greatly if their masses differ widely.", "The conductivity is a mean over directions, for the perfect lattice as it is at 0 K, whether or not that survives to this temperature.", "The force constants were fitted to the forces in 78 randomly displaced supercells, with Born charges found by perturbation theory with PBEsol+U, on the crystal as relaxed in that, with a U of 3.5 eV on Pd.", "The forces are those of the antiferromagnetic state that was calculated, at 0 K. Heat that the spins carry is left out, and so is their scattering of phonons. That scattering would lower the lattice's part, above all where the spins are disordered. In our test at 300 K, MnF₂, MnO and MnTe, and NiO and Fe₂O₃ with a U, came out at 0.7 to 1.4 times their measured conductivities, but Cr₂O₃ at 3.4 times.", "The strongest bonds set the cubic forces' share, which says little of a loosely held atom.", "The carriers' medians are weighted by the heat that each mode carries, and that of the free path needn't be the product of the other two. These medians follow whichever modes still carry the heat, so more scattering can raise them.", "Branches are counted from the lowest at each wavevector.", "The phonons' mesh has 405 wavevectors, and a listed mode's share of the heat is that of all its equivalent wavevectors together. The modes nearest Γ also stand for the longer waves that the mesh misses, so their shares, and those of the lowest frequencies, depend on the mesh.", "Tunnelling between branches is in the conductivity, and is left out of the shares of the heat and of the medians.", "The heat capacity and the diffusivity too are the vibrations' alone.", "Wavevectors q are in the reciprocal axes of the conventional cell.", "The values leave out spin–orbit coupling.", "The remaining notes are on the crystal's structure and ground state.", "r²SCAN can choose the wrong magnetic order, or give one to a crystal that really has none."], "caution": "The crystal's structure or ground state is in some doubt; see the notes after the results.", "structure": {"cell": {"a": 5.194, "c": 9.192}, "sites": [["Pd", "2b", 0, 0, 0], ["Pt", "2c", "1/3", "2/3", 0.25], ["Te", "2d", "2/3", "1/3", 0.25], ["O", "12i", 0.008, 0.3622, 0.6345]], "relaxed_in": "r²SCAN", "starting_structure": "a calculated one from the Alexandria database"}, "values": {"conductivity_W_per_m_K": 7.4, "conductivity_by_axis_W_per_m_K": {"a": 8.8, "b": 8.8, "c": 4.5}, "isotopically_pure_conductivity_W_per_m_K": 7.4, "conductivity_in_100_nm_grains_W_per_m_K": 5.0, "conductivity_by_axis_within_one_100_nm_grain_W_per_m_K": {"a": 6.0, "b": 6.0, "c": 3.0}, "frequency_below_which_heat_is_carried_in_100_nm_grains_cm-1": {"50%": 83, "90%": 169}, "percent_of_heat_by_the_lowest_three_branches_in_100_nm_grains": 57, "lattice_thermal_diffusivity_mm2_per_s": 2.3, "isochoric_heat_capacity_MJ_per_m3_K": 3.19, "heat_carriers": {"median_free_path_nm": 34, "median_speed_km_per_s": 2.7, "median_lifetime_ps": 12, "percent_of_heat_capacity_that_carries_half_the_heat": 1.1}, "frequency_below_which_heat_is_carried_cm-1": {"50%": 68, "90%": 155}, "percent_of_heat_by_frequency_cm-1": {"0 to 40": 17, "40 to 60": 28, "60 to 80": 16, "80 to 100": 17, "100 to 120": 7, "120 to 140": 4, "140 to 160": 3, "160 to 180": 4, "180 to 200": 1, "over 200": 5}, "percent_of_heat_by_branch": {"1": 19, "2": 24, "3": 23, "4": 5, "5": 11, "6": 4, "7 to 54": 13}, "modes_that_carry_the_most_heat": [{"branch": 3, "at": "q = (1/9, 0, 0)", "equivalent_wavevectors": 6, "frequency_cm-1": 51, "speed_km_per_s": 6.0, "lifetime_ps": 30, "percent_of_heat": 8.2}, {"branch": 3, "at": "q = (1/9, 0, 1/5)", "equivalent_wavevectors": 12, "frequency_cm-1": 58, "speed_km_per_s": 5.4, "lifetime_ps": 15, "percent_of_heat": 5.4}, {"branch": 2, "at": "q = (1/9, 0, 0)", "equivalent_wavevectors": 6, "frequency_cm-1": 26, "speed_km_per_s": 3.1, "lifetime_ps": 71, "percent_of_heat": 5.2}, {"branch": 1, "at": "q = (1/9, 0, 1/5)", "equivalent_wavevectors": 12, "frequency_cm-1": 29, "speed_km_per_s": 2.6, "lifetime_ps": 46, "percent_of_heat": 3.9}, {"branch": 2, "at": "q = (1/9, 0, 1/5)", "equivalent_wavevectors": 12, "frequency_cm-1": 33, "speed_km_per_s": 3.0, "lifetime_ps": 22, "percent_of_heat": 2.5}, {"branch": 3, "at": "q = (0, 0, 1/5)", "equivalent_wavevectors": 2, "frequency_cm-1": 30, "speed_km_per_s": 4.1, "lifetime_ps": 57, "percent_of_heat": 2.3}, {"branch": 1, "at": "q = (1/9, 0, 2/5)", "equivalent_wavevectors": 12, "frequency_cm-1": 44, "speed_km_per_s": 2.6, "lifetime_ps": 29, "percent_of_heat": 2.0}, {"branch": 5, "at": "q = (2/9, 0, 1/5)", "equivalent_wavevectors": 12, "frequency_cm-1": 101, "speed_km_per_s": 5.1, "lifetime_ps": 7.2, "percent_of_heat": 1.8}], "heat_capacity_weighted_anharmonic_linewidth_percent_of_frequency": 1.6, "cubic_forces_at_classical_thermal_displacements_percent_of_harmonic": 18, "four_phonon_percent_of_heat_carrying_phonons_scattering": 7, "tunnelling_percent_of_conductivity": 4}, "ground_state": {"method": "r²SCAN", "program": "dft", "energy_above_hull_meV_per_atom": 16, "magnetic_order": "antiferromagnetic"}, "notes_on_the_results": {"notes": ["The conductivity would be 8% higher without four-phonon scattering, and 1% higher in the relaxation-time approximation.", "Our own correction for the longest sound waves, which phono3py's mesh samples poorly, gives 12% of the conductivity.", "The grains' walls are taken to scatter every phonon. The conductivity in grains includes 0.31 W/(m K) of tunnelling, which was calculated again with the walls' scattering added to the modes' widths. The values by axis within one grain include tunnelling.", "Tunnelling isn't calculated again for the mean values without four-phonon scattering and with one isotope of each element, but is held at 0.31 W/(m K).", "By the fitted force constants, the lowest optical mode at Γ is 77 cm⁻¹, moving the atoms mostly perpendicular to c, with 51% of its kinetic energy on Pt, 30% on Te and 20% on O; and the lowest mode of the waves that double the cell, at A, is 49 cm⁻¹, moving the atoms mostly perpendicular to c, with 41% of its kinetic energy on Pt, 26% on Te, 19% on O and 15% on Pd. A mode can be low because its atoms are heavy, so these shares needn't show which atom is held most loosely.", "A separate calculation of its harmonic spectrum, by frozen waves, found no imaginary mode at its own wavevectors.", "The remaining notes are on the crystal's structure and ground state.", "Without a U, the gap in r²SCAN of a compound with moments on an open d shell can be several times too narrow."]}, "run_times": {"this_property": ["Drawing of randomly displaced supercells: 3 s on 4 vCPUs (AMD EPYC).", "r²SCAN single point, 82 runs (spin-polarised): from 14 s (54 atoms, 2×2×2 k-mesh) to 76 s (90 atoms, 18 k-points) on 16 vCPUs, summing to 45 min.", "PBEsol+U single point (18 atoms, 48 k-points, spin-polarised): 12 s on 4 vCPUs (AMD EPYC).", "PBEsol+U single point (18 atoms, 196 k-points, spin-polarised): 11 s on 16 vCPUs (AMD EPYC).", "PBEsol+U relaxation (18 atoms, 48 k-points, spin-polarised, 6 steps): 10 s on 16 vCPUs (AMD EPYC).", "PBEsol+U single point with band energies, 3 runs (18 atoms, 196 k-points, spin-polarised): from 9 s (bands at 21 k-points) to 17 s (bands at 74 k-points) on 16 vCPUs (AMD EPYC), summing to 39 s.", "PBEsol+U DFPT permittivity and Born charges with their ground state (18 atoms, 144 k-points, further k-points of its own for the field's response, spin-polarised): 51 s on 16 vCPUs (AMD EPYC).", "phono3py and FourPhonon, phonon Boltzmann transport with three-phonon scattering and randomly sampled four-phonon processes, after a fit of force constants to given forces (18 atoms, 405 three-phonon q-points): 5.2 min on 16 vCPUs (AMD EPYC).", "Together these used 14 vCPU-hours."]}}